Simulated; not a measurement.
{"formula": "HgCdSeS", "space_group": "R3m", "property": "point defect", "of": {"defect": "interstitial H"}, "method": {"name": "HSE06 supercell at one k-point, with the atoms held where r²SCAN+rVV10 left them after a search in PBEsol, and corrected for its size", "program": "VASP 6.6.1, with our DFT code for the band gap and the permittivities, and pydefect 0.10.1 for the correction", "known_error": "Hydrogen's levels were 0.09 eV from measured ones on average in eight semiconductors."}, "notes": ["Charges from +1 to −1 were calculated, in a supercell of 48 atoms whose images lie 11.2 Å apart. There, at one mean-value k-point, away from Γ, VASP relaxed eleven defect structures with PBEsol, and then, with r²SCAN+rVV10, the best at each charge that the defect held. A relaxation stops, often at its first step in the second functional, once it is predicted to gain under 4 meV more in the first or 8 meV in the second, and that gain is counted. One that runs out of steps may have up to 50 meV left. The size correction (after Kumagai and Oba) uses a static permittivity of 13.1 to 15.6 by axis, from our DFT code's perturbation theory with r²SCAN. That functional gives this crystal a direct gap of only 0.21 eV, so the permittivity is a rough one, from a coarse k-mesh that avoids the points of high symmetry.", "A shallow level's depth isn't the hybrid's own, since the model takes its mass and permittivity from the study in r²SCAN.", "The remaining notes are on the crystal's structure and ground state.", "The ground state's two gaps alone don't show whether spin–orbit coupling has inverted the bands."], "caution": "Some of these results are doubtful; see the notes after them.", "values": {"host_band_gap_eV": 0.69, "stable_charges": [1, 0], "transition_levels": [{"charges": "+1/0", "above_valence_band_eV": 0.69, "below_conduction_band_eV": 0.0, "kind": "shallow donor"}]}, "structure": {"cell": {"a": 4.239, "c": 20.782}, "sites": [["Hg", "3a", 0, 0, 0], ["Cd", "3a", 0, 0, 0.4917], ["Se", "3a", 0, 0, 0.6192], ["S", "3a", 0, 0, 0.1227]], "relaxed_in": "r²SCAN+rVV10", "starting_structure": "a calculated one from the Alexandria database"}, "ground_state": {"method": "r²SCAN+rVV10", "program": "our DFT code", "energy_above_hull_meV_per_atom": 37, "magnetic_order": "none"}, "notes_on_the_results": {"notes": ["VASP then ran HSE06 on two of the defect's structures and on the perfect cell, with the atoms held. Those are the states that were stable in r²SCAN or might become so, and the hybrid hasn't tested any other charge. The valence-band top is the perfect cell's highest level, moved by r²SCAN's step from its k-point to the true top, and the gap of 0.7 eV is HSE06's by our DFT code. These values leave out spin–orbit coupling, which narrows the ground state's gap by 0.08 eV.", "As the Fermi level rises through the gap, the defect's charge goes from +1 to 0. (+1/0) is shallow: no deeper state of its electron was found, and a hydrogen-like model with a calculated band mass of 0.069 free-electron masses binds it by under 0.01 eV. No negative state was found to be stable in the gap.", "Counting from the valence-band top, the study from r²SCAN+rVV10's energies, in the same gap, has (+1/0) shallow, under 0.01 eV from the conduction-band bottom by a hydrogen-like model.", "At a charge of +1, it has 1 S at 1.35 Å, and one Hg atom has moved 0.9 Å away from it.", "In HSE06 some of the charge is in a band at a charge of 0, so that state is left out.", "These further numbers aren't settled. A state at a charge of 0 isn't counted, since some of the charge is in a band. If it is counted, then by HSE06's own states, at +1 and 0, (+1/0) lies 0.96 eV inside the conduction band. The energy of so spread an electron depends on the cell. At its one k-point, the perfect crystal's lowest empty level lies 1.16 eV above the conduction-band bottom, and the electron gains up to 0.10 eV by exchange with itself.", "Only its likeliest places were calculated, so a lower one may have been missed. With so narrow a gap in r²SCAN the bands are far from parabolic, so the band mass is rough, and so is a shallow level's depth. Only the nearest neighbours are listed, so longer bonds may be left out.", "The remaining notes are on the crystal's structure and ground state.", "In r²SCAN+rVV10, a gap as narrow as this crystal's is often half the real one, or less."]}, "run_times": {"this_property": ["Our DFT code, r²SCAN single point, 2 runs (4 atoms): 6 s (108 k-points) and 12 s (392 k-points) on 4 vCPUs (AMD EPYC).", "Our DFT code, r²SCAN single point with band energies, 4 runs (4 atoms, 242 k-points): from 7 s (bands at 12 k-points) to 20 s (bands at 150 k-points) on 4 vCPUs (AMD EPYC), summing to 45 s.", "Our DFT code, HSE06 single point with band energies, 2 runs (4 atoms, 196 k-points): 29 s (bands at 1 k-point) and 58 s (bands at 3 k-points) on 16 vCPUs (AMD EPYC).", "Our DFT code, r²SCAN single point with band energies (4 atoms, 196 k-points, bands at 4 k-points): 8 s on 4 vCPUs (Intel Xeon Platinum 8488C).", "Our DFT code, r²SCAN DFPT permittivity and Born charges with their ground state (4 atoms, 108 k-points): 4.6 min on 4 vCPUs (Intel Xeon Platinum 8259CL).", "Our DFT code, r²SCAN DFPT Γ-point phonons with their ground state (4 atoms, 108 k-points): 3.9 min on 4 vCPUs (Intel Xeon 6975P-C).", "pydefect, finite-size charge corrections, 12 runs: 2 to 3 s each on 4 vCPUs (AMD EPYC), summing to 32 s.", "Its runs, timed or not, include those on the perfect crystal, and the semilocal search for the defect's structures."]}}